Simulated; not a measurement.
{"formula": "CdCr2(P2O7)2", "space_group": "P-1", "property": "relaxed structure and formation energy", "method": {"name": "r²SCAN+U (U = 1 eV on Cr)", "program": "dft", "known_error": "On oxides and halides with a U in our tests, it missed measured formation enthalpies by 0.03 eV per atom and volumes by 1% on average. Its competing phases and elements may have used any of our builds. Put on one zero, their energies agreed within 0.13 meV per atom in nine of ten, but about one magnetic run in fifty ended in another state."}, "notes": ["A learned potential took the relaxation's first steps, and DFT finished it. No distortion of lower symmetry was looked for, except any that an order of spins or orbitals brings, so the crystal may be unstable against one.", "The hull is built from a list of measured and predicted phases of these elements, in the same method. Most of those were relaxed by a learned potential and then loosely by DFT, which in a few left the potential's cell as it was.", "The energies of the metals with a U, and of O₂, F₂ and Cl₂, each have a shift that is fitted to measured formation enthalpies.", "A label such as Cr1 counts that element's sites, in the structure's order.", "The formation energy is relative to hcp Cd, Cr's fitted energy, black P (measured enthalpies usually start from red P or else from white P, which lies higher) and O₂'s fitted energy.", "Our list of phases has no other structure of this formula, so none was compared.", "In our tests on oxides, the gap in r²SCAN with a U missed measured ones by 0.5 eV on average, and was about as often too wide as too narrow.", "r²SCAN+U can choose the wrong magnetic order, or give one to a crystal that really has none."], "caution": "Some of these results are doubtful; see the notes after them.", "values": {"formation_energy_eV_per_atom": -2.401, "energy_above_hull_meV_per_atom": 0, "band_gap_eV": 2.83, "gap_is_direct": false, "least_direct_gap_eV": 2.98, "density_g_per_cm3": 3.86, "volume_Å3_per_atom": 11.57, "magnetic_order": "ferromagnetic", "kind_of_order_is_decided_in_this_method": false, "net_moment_μB_per_formula_unit": 6.0, "dimensions_of_bonding": 3, "is_polar": false, "nearest_neighbours_Å": {"P–O": 1.49, "Cr–O": 1.92, "Cd–O": 2.28}, "neighbours": {"Cd": "6 O (2 at 2.28, 2 at 2.46 and 2 at 2.60 Å)", "Cr1 and Cr2": "6 O at 1.92 to 2.07 Å [CrO₆ octahedron, angles 82 to 98°]", "P1 and P2": "4 O at 1.49 to 1.60 Å", "O1, O5 and O6": "1 P at 1.49 to 1.50 Å and 1 Cr at 1.92 to 1.93 Å (P–O–Cr 134 to 155°)", "O2 and O3": "1 P at 1.54 to 1.56 Å, 1 Cr at 2.01 to 2.07 Å (P–O–Cr 122 to 124°) and 1 Cd at 2.28 to 2.46 Å", "O4": "2 P at 1.58 and 1.60 Å (137° apart)", "O7": "1 P at 1.55 Å, 1 Cr at 2.02 Å (P–O–Cr 122°) and 1 Cd at 2.60 Å"}, "shortest_distances_of_other_pairs_Å": {"Cd–Cr": 3.57}, "lowest_mixture_of_other_formulas": [{"formula": "Cr2P4O13", "space_group": "P2_1/c", "share_of_atoms": 0.452, "formation_energy_eV_per_atom": -2.445, "structure_is_from": "the Materials Project"}, {"formula": "CrPO4", "space_group": "Imma", "share_of_atoms": 0.286, "formation_energy_eV_per_atom": -2.47, "structure_is_from": "the Materials Project"}, {"formula": "Cd2P2O7", "space_group": "P-1", "share_of_atoms": 0.262, "formation_energy_eV_per_atom": -2.222, "structure_is_from": "the Materials Project"}], "energy_above_that_mixture_meV_per_atom": -7}, "structure": {"cell": {"a": 4.758, "b": 6.928, "c": 7.724, "alpha": 90.28, "beta": 91.39, "gamma": 107.28}, "sites": [["Cd", "1a", 0, 0, 0], ["Cr", "1b", 0, 0, 0.5], ["Cr", "1e", 0.5, 0.5, 0], ["P", "2i", 0.046, 0.6247, 0.755], ["P", "2i", 0.3854, 0.7796, 0.2915], ["O", "2i", 0.1056, 0.8026, 0.6391], ["O", "2i", 0.1031, 0.3316, 0.0781], ["O", "2i", 0.1827, 0.9167, 0.2825], ["O", "2i", 0.1869, 0.558, 0.3402], ["O", "2i", 0.3208, 0.5663, 0.7925], ["O", "2i", 0.3839, 0.1776, 0.5676], ["O", "2i", 0.5009, 0.7671, 0.1077]], "relaxed_in": "r²SCAN+U (U = 1 eV on Cr)", "before_relaxation": {"source": "a guess, made by putting other elements into another crystal's structure, and relaxing or resizing it with learned potentials", "space_group": "P-1", "cell": {"a": 4.794, "b": 6.925, "c": 7.777, "alpha": 90.06, "beta": 92.35, "gamma": 106.15}, "sites": [["Cd", "1a", 0, 0, 0], ["Cr", "1b", 0, 0, 0.5], ["Cr", "1e", 0.5, 0.5, 0], ["P", "2i", 0.0244, 0.6214, 0.7517], ["P", "2i", 0.3837, 0.78, 0.2902], ["O", "2i", 0.0911, 0.7935, 0.6327], ["O", "2i", 0.1296, 0.3255, 0.0895], ["O", "2i", 0.172, 0.9132, 0.2815], ["O", "2i", 0.2074, 0.5588, 0.3414], ["O", "2i", 0.2888, 0.557, 0.7999], ["O", "2i", 0.3846, 0.1672, 0.5707], ["O", "2i", 0.4861, 0.7652, 0.1071]]}}, "notes_on_the_results": {"notes": ["Another state ties with parallel spins, which are shown by convention.", "The lowest orders that were compared lie within 1 meV per magnetic atom of each other, so in this method the crystal would order only below about 10 K, if at all, unless other pairs of spins couple more strongly.", "Through its 6 O, Cd shares edges with 2 Cr, and corners with 2 Cr and 6 P. Through its 6 O, Cr1 shares corners with 2 Cd and 6 P. Through its 6 O, Cr2 shares edges with 2 Cd, and corners with 6 P. Through its 4 O, P1 shares corners with 1 Cd, 3 Cr and 1 P (P–O–P 137°). Through its 4 O, P2 shares corners with 2 Cd, 3 Cr and 1 P (P–O–P 137°).", "The magnetic order is undecided, since the lowest states are too close to rank with confidence.", "The gap depends on the order: in r²SCAN+U and on the same k-points, another state, with opposed spins and no net moment, has a gap that is 0.17 eV wider.", "Occupations of the d shells' natural orbitals, out of 1 for each spin, with U = 1 eV on Cr: Cr1, majority 0.98 × 2, 0.97, 0.28, 0.26 and minority 0.23, 0.21, 0.09, 0.08 × 2; Cr2, majority 0.98 × 2, 0.97, 0.29, 0.27 and minority 0.24, 0.21, 0.10, 0.08, 0.05.", "The band gap is indirect, from the zone-boundary point k = (0.5, −0.5, 0) to Γ. Both edges of the gap belong to the majority spin. The least direct gap within one spin lies at the zone-boundary point k = (0.5, 0, −0.5). Here k is in the reciprocal axes of the conventional cell."]}, "run_times": {"relaxation_and_ground_state": ["The learned potential PET-OMat, first guess at the structure, which DFT may not use (21 atoms): 14 s on 4 vCPUs (AMD EPYC).", "r²SCAN+U single point, 24 runs (spin-polarised): from 8 s (21 atoms, 32 k-points, light settings) to 54 s (21 atoms, 192 k-points) on 16 vCPUs, summing to 7.8 min.", "r²SCAN+U single point (21 atoms, 32 k-points, light settings): 16 s on 4 vCPUs (Intel Xeon).", "r²SCAN+U relaxation (21 atoms, 48 k-points, spin-polarised, 8 steps): 32 s on 16 vCPUs (Intel Xeon).", "r²SCAN+U single point with band energies, 2 runs (21 atoms, 192 k-points, spin-polarised): 54 s (bands at 66 k-points) and 78 s (bands at 155 k-points) on 16 vCPUs (Intel Xeon).", "Together these used 2.9 vCPU-hours."]}}